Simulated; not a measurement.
{"material": "amorphous B₀.₇Ca₀.₃O₁.₃₅ on 4H-SiC", "family": "amorphous insulators on GaN and silicon carbide", "design": {"channel": "4H-SiC", "host": "B", "guest": "Ca", "share": 0.3, "nitrogen": 0}, "what": "one periodic stack of amorphous B₀.₇Ca₀.₃O₁.₃₅ and 4H-SiC(0001), with two interfaces", "formula": "Ca15B34C120H24O78Si120", "method": "Quenched from the melt with the learned potential PET-MAD, and partly relaxed in r²SCAN with the channel's inner planes held. The barriers use this stack's line-up, HSE06 edges for the channel, and dielectric-dependent PBE0 edges for the vibrating glass. The channel is two mirrored halves, whose backs are capped with hydrogen and face each other across a gap.", "check_against_measurements": {"summary": "Barriers for holes were compared with 18 photoemission values from three groups, mostly of simple oxides on GaN. A change of insulator within one group's values was 0.63 eV off, against 1.03 eV for predicting no change, but among the metal oxides alone it was hardly better than predicting no change. Barriers for electrons failed the same check (1.6 eV off, no better than no change), and oxynitrides, the interface's own dipole and the other properties are unchecked.", "properties": {"barrier for holes": {"bar": "missed, with an error in a change of 0.63 eV, where 0.5 was allowed and predicting no change gives 1.03", "least_change_taken_as_resolved": "0.65 eV"}}, "failed": {"barrier for electrons": "an error in a change of 1.63 eV, against a bar of 0.50 and 1.60 for predicting no change"}}, "known_limit": "Against 12 measured cases on GaN and SiC, ten of this method's conduction edges were within about 0.8 eV, as often high as low. MgO's was about 3 eV too low, and that of an oxide of Al and Ti 1.5 eV too high. So a change in the barrier for electrons between insulators was no better than predicting none.", "caveats": ["By our own rule, a cell is partly crystallised if its cations' strongest Bragg peak is over half a perfect crystal's. Glassy ones have 0.15 to 0.4 of it, and some lie between.", "The hybrid's gaps of these glasses can miss those of real films by about 2 eV either way. Silica's is 9.9 eV against a measured 8.9 (Afanas'ev and Stesmans, 2000), and MgO's barriers on GaN are 2.3 eV for holes and 0.1 for electrons, against a measured 1.2 and 2.8 (Supardan and colleagues, 2019)."], "quench_ps": 13.8, "partly_crystallised": false, "strongest_bragg_peak_of_the_cations": 0.198, "barriers_ev": {"electrons": 2.359, "holes": 2.791}, "r2scan_gap_at_one_k_point_ev": 2.955, "largest_force_left_ev_angstrom": 0.091, "structure_from_learned_potential": {"lattice_angstrom": [[9.228, 5.328, 0.0], [-9.228, 5.328, 0.0], [0.0, 0.0, 49.465]], "sites_fractional": [["Si", 0.997, 0.5016, 0.5537], ["Si", 0.1668, 0.834, 0.5554], ["Si", 0.0008, 0.9964, 0.5531], ["Si", 0.1694, 0.3359, 0.554], ["Si", 0.3363, 0.6709, 0.5534], ["Si", 0.3391, 0.166, 0.5557], ["Si", 0.5042, 0.5006, 0.5546], ["Si", 0.6708, 0.8423, 0.5543], ["Si", 0.494, 0.9932, 0.5529], ["Si", 0.6728, 0.3351, 0.5531], ["Si", 0.8372, 0.6759, 0.5531], ["Si", 0.8342, 0.1631, 0.5532], ["C", 0.1662, 0.6659, 0.5419], ["C", 0.3322, 0.999, 0.5411], ["C", 0.1696, 0.1676, 0.5427], ["C", 0.3367, 0.5022, 0.5421], ["C", 0.5023, 0.8336, 0.5403], ["C", 0.5038, 0.3341, 0.5419], ["C", 0.667, 0.6711, 0.5423], ["C", 0.8373, 0.0008, 0.5402], ["C", 0.6652, 0.1636, 0.5417], ["C", 0.8337, 0.5048, 0.5408], ["C", 0.0038, 0.8347, 0.54], ["C", 1.0, 0.3344, 0.5421], ["Si", 0.1663, 0.6668, 0.5034], ["Si", 0.3326, 0.9998, 0.5033], ["Si", 0.1673, 0.1665, 0.5037], ["Si", 0.3341, 0.5005, 0.5034], ["Si", 0.5005, 0.8333, 0.5027], ["Si", 0.5005, 0.3332, 0.5034], ["Si", 0.6664, 0.6677, 0.5035], ["Si", 0.8339, 0.9998, 0.5026], ["Si", 0.6658, 0.1657, 0.5031], ["Si", 0.8334, 0.5013, 0.5028], ["Si", 0.001, 0.8336, 0.5027], ["Si", 0.0001, 0.3335, 0.5033], ["C", 0.1667, 0.5, 0.4905], ["C", 0.3333, 0.8333, 0.4905], ["C", 0.1667, 1.0, 0.4905], ["C", 0.3333, 0.3333, 0.4905], ["C", 0.5, 0.6667, 0.4905], ["C", 0.5, 0.1667, 0.4905], ["C", 0.6667, 0.5, 0.4905], ["C", 0.8333, 0.8333, 0.4905], ["C", 0.6667, 1.0, 0.4905], ["C", 0.8333, 0.3333, 0.4905], ["C", 0.0, 0.6667, 0.4905], ["C", 0.0, 0.1667, 0.4905], ["Si", 0.1667, 0.5, 0.4522], ["Si", 0.3333, 0.8333, 0.4522], ["Si", 0.1667, 1.0, 0.4522], ["Si", 0.3333, 0.3333, 0.4522], ["Si", 0.5, 0.6667, 0.4522], ["Si", 0.5, 0.1667, 0.4522], ["Si", 0.6667, 0.5, 0.4522], ["Si", 0.8333, 0.8333, 0.4522], ["Si", 0.6667, 1.0, 0.4522], ["Si", 0.8333, 0.3333, 0.4522], ["Si", 0.0, 0.6667, 0.4522], ["Si", 0.0, 0.1667, 0.4522], ["C", 0.1667, 0.6667, 0.4395], ["C", 0.3333, 0.0, 0.4395], ["C", 0.1667, 0.1667, 0.4395], ["C", 0.3333, 0.5, 0.4395], ["C", 0.5, 0.8333, 0.4395], ["C", 0.5, 0.3333, 0.4395], ["C", 0.6667, 0.6667, 0.4395], ["C", 0.8333, 0.0, 0.4395], ["C", 0.6667, 0.1667, 0.4395], ["C", 0.8333, 0.5, 0.4395], ["C", 0.0, 0.8333, 0.4395], ["C", 0.0, 0.3333, 0.4395], ["Si", 0.1667, 0.6667, 0.4013], ["Si", 0.3333, 0.0, 0.4013], ["Si", 0.1667, 0.1667, 0.4013], ["Si", 0.3333, 0.5, 0.4013], ["Si", 0.5, 0.8333, 0.4013], ["Si", 0.5, 0.3333, 0.4013], ["Si", 0.6667, 0.6667, 0.4013], ["Si", 0.8333, 0.0, 0.4013], ["Si", 0.6667, 0.1667, 0.4013], ["Si", 0.8333, 0.5, 0.4013], ["Si", 0.0, 0.8333, 0.4013], ["Si", 0.0, 0.3333, 0.4013], ["C", 1.0, 0.5, 0.3887], ["C", 0.1667, 0.8333, 0.3887], ["C", 0.0, 0.0, 0.3887], ["C", 0.1667, 0.3333, 0.3887], ["C", 0.3333, 0.6667, 0.3887], ["C", 0.3333, 0.1667, 0.3887], ["C", 0.5, 0.5, 0.3887], ["C", 0.6667, 0.8333, 0.3887], ["C", 0.5, 1.0, 0.3887], ["C", 0.6667, 0.3333, 0.3887], ["C", 0.8333, 0.6667, 0.3887], ["C", 0.8333, 0.1667, 0.3887], ["Si", 1.0, 0.5, 0.3504], ["Si", 0.1667, 0.8333, 0.3504], ["Si", 0.0, 0.0, 0.3504], ["Si", 0.1667, 0.3333, 0.3504], ["Si", 0.3333, 0.6667, 0.3504], ["Si", 0.3333, 0.1667, 0.3504], ["Si", 0.5, 0.5, 0.3504], ["Si", 0.6667, 0.8333, 0.3504], ["Si", 0.5, 1.0, 0.3504], ["Si", 0.6667, 0.3333, 0.3504], ["Si", 0.8333, 0.6667, 0.3504], ["Si", 0.8333, 0.1667, 0.3504], ["C", 0.1667, 0.6667, 0.3377], ["C", 0.3333, 0.0, 0.3377], ["C", 0.1667, 0.1667, 0.3377], ["C", 0.3333, 0.5, 0.3377], ["C", 0.5, 0.8333, 0.3377], ["C", 0.5, 0.3333, 0.3377], ["C", 0.6667, 0.6667, 0.3377], ["C", 0.8333, 0.0, 0.3377], ["C", 0.6667, 0.1667, 0.3377], ["C", 0.8333, 0.5, 0.3377], ["C", 0.0, 0.8333, 0.3377], ["C", 0.0, 0.3333, 0.3377], ["H", 0.1667, 0.6667, 0.316], ["H", 0.3333, 0.0, 0.316], ["H", 0.1667, 0.1667, 0.316], ["H", 0.3333, 0.5, 0.316], ["H", 0.5, 0.8333, 0.316], ["H", 0.5, 0.3333, 0.316], ["H", 0.6667, 0.6667, 0.316], ["H", 0.8333, 0.0, 0.316], ["H", 0.6667, 0.1667, 0.316], ["H", 0.8333, 0.5, 0.316], ["H", 0.0, 0.8333, 0.316], ["H", 0.0, 0.3333, 0.316], ["Si", 0.9954, 0.4949, 0.0004], ["Si", 0.1674, 0.8374, 0.9993], ["Si", 0.0029, 0.0086, 0.9981], ["Si", 0.1702, 0.3397, 0.0019], ["Si", 0.3335, 0.6624, 0.0001], ["Si", 0.3294, 0.1592, 0.0018], ["Si", 0.4926, 0.4981, 0.9989], ["Si", 0.665, 0.8314, 0.9992], ["Si", 0.5021, 0.0009, 0.0007], ["Si", 0.6729, 0.334, 0.0006], ["Si", 0.8351, 0.6672, 0.9974], ["Si", 0.8337, 0.1699, 0.0012], ["C", 0.1648, 0.6666, 0.0107], ["C", 0.3342, 0.9969, 0.0137], ["C", 0.1671, 0.1687, 0.0129], ["C", 0.3353, 0.5017, 0.015], ["C", 0.4995, 0.8325, 0.0122], ["C", 0.5002, 0.332, 0.0107], ["C", 0.6649, 0.6643, 0.011], ["C", 0.8329, 0.0002, 0.0113], ["C", 0.6663, 0.1658, 0.0139], ["C", 0.8341, 0.5022, 0.0134], ["C", 0.0008, 0.8389, 0.0111], ["C", 0.0006, 0.3333, 0.014], ["Si", 0.166, 0.6666, 0.0502], ["Si", 0.3334, 0.999, 0.0514], ["Si", 0.1662, 0.1665, 0.051], ["Si", 0.3342, 0.5006, 0.0518], ["Si", 0.5, 0.8329, 0.0507], ["Si", 0.5004, 0.3337, 0.0503], ["Si", 0.6662, 0.6659, 0.05], ["Si", 0.8335, 0.9997, 0.0504], ["Si", 0.6666, 0.1666, 0.0514], ["Si", 0.8336, 0.5008, 0.0509], ["Si", 0.9999, 0.8345, 0.05], ["Si", 0.0, 0.3336, 0.0515], ["C", 0.1667, 0.5, 0.0635], ["C", 0.3333, 0.8333, 0.0635], ["C", 0.1667, 1.0, 0.0635], ["C", 0.3333, 0.3333, 0.0635], ["C", 0.5, 0.6667, 0.0635], ["C", 0.5, 0.1667, 0.0635], ["C", 0.6667, 0.5, 0.0635], ["C", 0.8333, 0.8333, 0.0635], ["C", 0.6667, 1.0, 0.0635], ["C", 0.8333, 0.3333, 0.0635], ["C", 0.0, 0.6667, 0.0635], ["C", 0.0, 0.1667, 0.0635], ["Si", 0.1667, 0.5, 0.1018], ["Si", 0.3333, 0.8333, 0.1018], ["Si", 0.1667, 1.0, 0.1018], ["Si", 0.3333, 0.3333, 0.1018], ["Si", 0.5, 0.6667, 0.1018], ["Si", 0.5, 0.1667, 0.1018], ["Si", 0.6667, 0.5, 0.1018], ["Si", 0.8333, 0.8333, 0.1018], ["Si", 0.6667, 1.0, 0.1018], ["Si", 0.8333, 0.3333, 0.1018], ["Si", 0.0, 0.6667, 0.1018], ["Si", 0.0, 0.1667, 0.1018], ["C", 0.1667, 0.6667, 0.1146], ["C", 0.3333, 0.0, 0.1146], ["C", 0.1667, 0.1667, 0.1146], ["C", 0.3333, 0.5, 0.1146], ["C", 0.5, 0.8333, 0.1146], ["C", 0.5, 0.3333, 0.1146], ["C", 0.6667, 0.6667, 0.1146], ["C", 0.8333, 0.0, 0.1146], ["C", 0.6667, 0.1667, 0.1146], ["C", 0.8333, 0.5, 0.1146], ["C", 0.0, 0.8333, 0.1146], ["C", 0.0, 0.3333, 0.1146], ["Si", 0.1667, 0.6667, 0.1527], ["Si", 0.3333, 0.0, 0.1527], ["Si", 0.1667, 0.1667, 0.1527], ["Si", 0.3333, 0.5, 0.1527], ["Si", 0.5, 0.8333, 0.1527], ["Si", 0.5, 0.3333, 0.1527], ["Si", 0.6667, 0.6667, 0.1527], ["Si", 0.8333, 0.0, 0.1527], ["Si", 0.6667, 0.1667, 0.1527], ["Si", 0.8333, 0.5, 0.1527], ["Si", 0.0, 0.8333, 0.1527], ["Si", 0.0, 0.3333, 0.1527], ["C", 1.0, 0.5, 0.1653], ["C", 0.1667, 0.8333, 0.1653], ["C", 0.0, 0.0, 0.1653], ["C", 0.1667, 0.3333, 0.1653], ["C", 0.3333, 0.6667, 0.1653], ["C", 0.3333, 0.1667, 0.1653], ["C", 0.5, 0.5, 0.1653], ["C", 0.6667, 0.8333, 0.1653], ["C", 0.5, 1.0, 0.1653], ["C", 0.6667, 0.3333, 0.1653], ["C", 0.8333, 0.6667, 0.1653], ["C", 0.8333, 0.1667, 0.1653], ["Si", 1.0, 0.5, 0.2036], ["Si", 0.1667, 0.8333, 0.2036], ["Si", 0.0, 0.0, 0.2036], ["Si", 0.1667, 0.3333, 0.2036], ["Si", 0.3333, 0.6667, 0.2036], ["Si", 0.3333, 0.1667, 0.2036], ["Si", 0.5, 0.5, 0.2036], ["Si", 0.6667, 0.8333, 0.2036], ["Si", 0.5, 1.0, 0.2036], ["Si", 0.6667, 0.3333, 0.2036], ["Si", 0.8333, 0.6667, 0.2036], ["Si", 0.8333, 0.1667, 0.2036], ["C", 0.1667, 0.6667, 0.2164], ["C", 0.3333, 0.0, 0.2164], ["C", 0.1667, 0.1667, 0.2164], ["C", 0.3333, 0.5, 0.2164], ["C", 0.5, 0.8333, 0.2164], ["C", 0.5, 0.3333, 0.2164], ["C", 0.6667, 0.6667, 0.2164], ["C", 0.8333, 0.0, 0.2164], ["C", 0.6667, 0.1667, 0.2164], ["C", 0.8333, 0.5, 0.2164], ["C", 0.0, 0.8333, 0.2164], ["C", 0.0, 0.3333, 0.2164], ["H", 0.1667, 0.6667, 0.238], ["H", 0.3333, 0.0, 0.238], ["H", 0.1667, 0.1667, 0.238], ["H", 0.3333, 0.5, 0.238], ["H", 0.5, 0.8333, 0.238], ["H", 0.5, 0.3333, 0.238], ["H", 0.6667, 0.6667, 0.238], ["H", 0.8333, 0.0, 0.238], ["H", 0.6667, 0.1667, 0.238], ["H", 0.8333, 0.5, 0.238], ["H", 0.0, 0.8333, 0.238], ["H", 0.0, 0.3333, 0.238], ["O", 0.1636, 0.3946, 0.8937], ["O", 0.7985, 0.745, 0.7113], ["O", 0.3407, 0.3666, 0.6219], ["O", 0.3446, 0.696, 0.5863], ["B", 0.9345, 0.8318, 0.5999], ["O", 0.5864, 0.647, 0.8542], ["O", 0.6724, 0.1823, 0.8608], ["O", 0.5201, 0.0216, 0.6732], ["B", 0.3658, 0.9751, 0.6702], ["O", 0.4726, 0.9623, 0.5861], ["O", 0.8837, 0.0351, 0.9262], ["O", 0.0455, 0.699, 0.6689], ["O", 0.6632, 0.8308, 0.9662], ["Ca", 0.4513, 0.2886, 0.9387], ["B", 0.2415, 0.3398, 0.9112], ["Ca", 0.9514, 0.6078, 0.9338], ["Ca", 0.8921, 0.8022, 0.6694], ["B", 0.7307, 0.0158, 0.6002], ["B", 0.156, 0.7251, 0.6864], ["B", 0.2476, 0.9964, 0.9525], ["B", 0.8317, 0.4454, 0.5991], ["O", 0.7907, 0.3072, 0.8058], ["B", 0.0472, 0.3101, 0.6469], ["Ca", 0.5678, 0.842, 0.6544], ["B", 0.8431, 0.1104, 0.6769], ["O", 0.7012, 0.7933, 0.9198], ["O", 0.9676, 0.498, 0.5871], ["O", 0.8322, 0.3227, 0.9292], ["Ca", 0.6252, 0.5332, 0.8873], ["O", 0.6567, 0.3825, 0.9142], ["Ca", 0.1066, 0.6689, 0.6243], ["Ca", 0.081, 0.6355, 0.8681], ["O", 0.7038, 0.5863, 0.6527], ["B", 0.3959, 0.8267, 0.6004], ["O", 0.5288, 0.6354, 0.6721], ["B", 0.6884, 0.2847, 0.923], ["O", 0.1799, 0.8624, 0.9658], ["O", 0.1894, 0.3689, 0.9697], ["O", 0.5048, 0.007, 0.9676], ["B", 0.8368, 0.3241, 0.9592], ["O", 0.4506, 0.4824, 0.9659], ["O", 0.1735, 0.3466, 0.5868], ["B", 0.0479, 0.1513, 0.8458], ["O", 0.9897, 0.9688, 0.5863], ["O", 0.3109, 0.1251, 0.9691], ["B", 0.6329, 0.7487, 0.8373], ["O", 0.0692, 0.4431, 0.6429], ["O", 0.2876, 0.4698, 0.7486], ["O", 0.0894, 0.8502, 0.8724], ["O", 0.5155, 0.4973, 0.5876], ["O", 0.5167, 0.0133, 0.7971], ["O", 0.5635, 0.3793, 0.6248], ["Ca", 0.3387, 0.1691, 0.8094], ["B", 0.7692, 0.3379, 0.8621], ["O", 0.7015, 0.329, 0.9681], ["B", 0.6197, 0.1345, 0.6888], ["O", 0.2555, 0.2807, 0.7827], ["O", 0.1287, 0.2066, 0.9253], ["O", 0.5411, 0.4243, 0.6863], ["B", 0.1831, 0.8167, 0.8151], ["B", 0.4456, 0.9229, 0.7787], ["O", 0.4267, 0.1508, 0.8533], ["O", 0.1631, 0.8332, 0.5879], ["O", 0.849, 0.7033, 0.586], ["O", 0.9665, 0.4605, 0.9676], ["B", 0.4752, 0.4136, 0.6104], ["Ca", 0.7209, 0.0819, 0.8214], ["O", 0.1492, 0.6002, 0.9115], ["O", 0.3562, 0.3295, 0.9016], ["B", 0.6833, 0.323, 0.8005], ["O", 0.5973, 0.791, 0.7249], ["B", 0.1981, 0.5099, 0.9119], ["O", 0.9035, 0.4023, 0.8697], ["B", 0.2734, 0.3764, 0.7658], ["B", 0.6017, 0.3404, 0.6829], ["O", 0.1678, 0.7043, 0.8266], ["B", 0.6455, 0.8487, 0.94], ["B", 0.6997, 0.4626, 0.6399], ["O", 0.9715, 0.8394, 0.6259], ["O", 0.0971, 0.24, 0.63], ["Ca", 0.5351, 0.1349, 0.6218], ["O", 0.3785, 0.8355, 0.7601], ["O", 0.5779, 0.1415, 0.9266], ["O", 0.8242, 0.1428, 0.586], ["O", 0.9243, 0.9043, 0.8932], ["O", 0.7581, 0.1615, 0.691], ["O", 0.3751, 0.8243, 0.6268], ["O", 0.3309, 0.0429, 0.6517], ["B", 0.9633, 0.7993, 0.8854], ["O", 0.0194, 0.0438, 0.9648], ["O", 0.6961, 0.3619, 0.6615], ["B", 0.3155, 0.4958, 0.959], ["O", 0.6825, 0.8791, 0.5872], ["O", 0.8462, 0.667, 0.9655], ["O", 0.6642, 0.3796, 0.8572], ["O", 0.1687, 0.1592, 0.8439], ["O", 0.2937, 0.4858, 0.9292], ["O", 0.5714, 0.3316, 0.7966], ["Ca", 0.9485, 0.4442, 0.6811], ["B", 0.6974, 0.7676, 0.7183], ["O", 0.6845, 0.0276, 0.6243], ["O", 0.337, 0.6343, 0.9678], ["Ca", 0.3522, 0.6767, 0.7284], ["O", 0.8062, 0.9751, 0.6724], ["O", 0.9739, 0.2357, 0.6703], ["O", 0.3546, 0.166, 0.5881], ["O", 0.9275, 0.1438, 0.8501], ["O", 0.8342, 0.1947, 0.9685], ["O", 0.5801, 0.2291, 0.7], ["Ca", 0.1839, 0.0509, 0.6199], ["B", 0.5846, 0.551, 0.6707], ["O", 0.1497, 0.6194, 0.7023], ["B", 0.8354, 0.9034, 0.9128], ["B", 0.0189, 0.1027, 0.9402], ["B", 0.2071, 0.3276, 0.6121], ["O", 0.706, 0.3435, 0.5862], ["O", 0.199, 0.9294, 0.8039], ["Ca", 0.2444, 0.0831, 0.8834], ["Ca", 0.9208, 0.2296, 0.894], ["B", 0.5651, 0.2258, 0.8565], ["O", 0.682, 0.8551, 0.8216], ["B", 0.5597, 0.0257, 0.9422], ["O", 0.5865, 0.9268, 0.9298], ["O", 0.2621, 0.0193, 0.9264], ["O", 0.8787, 0.6592, 0.8929], ["O", 0.2858, 0.8605, 0.6869], ["O", 0.8293, 0.4963, 0.6239]]}, "structure_after_r2scan": {"lattice_angstrom": [[9.228, 5.328, 0.0], [-9.228, 5.328, 0.0], [0.0, 0.0, 49.465]], "sites_fractional": [["Si", 0.9954, 0.4998, 0.5537], ["Si", 0.1652, 0.8327, 0.5554], ["Si", 0.9991, 0.9951, 0.5531], ["Si", 0.1674, 0.3348, 0.5541], ["Si", 0.3347, 0.6692, 0.5533], ["Si", 0.3377, 0.1646, 0.5558], ["Si", 0.5022, 0.4987, 0.5547], ["Si", 0.669, 0.8404, 0.5543], ["Si", 0.4927, 0.9922, 0.5527], ["Si", 0.6709, 0.3331, 0.5529], ["Si", 0.8355, 0.674, 0.5531], ["Si", 0.8322, 0.1614, 0.5534], ["C", 0.1646, 0.6644, 0.5419], ["C", 0.331, 0.9981, 0.5411], ["C", 0.1682, 0.1667, 0.5429], ["C", 0.3351, 0.5007, 0.5422], ["C", 0.5009, 0.8322, 0.5402], ["C", 0.5024, 0.3328, 0.5419], ["C", 0.6653, 0.6692, 0.5424], ["C", 0.8359, 0.9997, 0.5403], ["C", 0.6641, 0.1624, 0.5416], ["C", 0.8326, 0.5034, 0.5408], ["C", 0.0021, 0.8334, 0.54], ["C", 0.9984, 0.3329, 0.5422], ["Si", 0.1659, 0.6663, 0.5035], ["Si", 0.3324, 0.9996, 0.5033], ["Si", 0.167, 0.1663, 0.5038], ["Si", 0.3339, 0.5003, 0.5035], ["Si", 0.5003, 0.833, 0.5027], ["Si", 0.5003, 0.3329, 0.5035], ["Si", 0.6661, 0.6674, 0.5035], ["Si", 0.8337, 0.9996, 0.5027], ["Si", 0.6655, 0.1653, 0.5031], ["Si", 0.8333, 0.5012, 0.5029], ["Si", 0.0008, 0.8333, 0.5027], ["Si", 0.9997, 0.3332, 0.5034], ["C", 0.1667, 0.5, 0.4905], ["C", 0.3333, 0.8333, 0.4905], ["C", 0.1667, 1.0, 0.4905], ["C", 0.3333, 0.3333, 0.4905], ["C", 0.5, 0.6667, 0.4905], ["C", 0.5, 0.1667, 0.4905], ["C", 0.6667, 0.5, 0.4905], ["C", 0.8333, 0.8333, 0.4905], ["C", 0.6667, 1.0, 0.4905], ["C", 0.8333, 0.3333, 0.4905], ["C", 0.0, 0.6667, 0.4905], ["C", 0.0, 0.1667, 0.4905], ["Si", 0.1667, 0.5, 0.4522], ["Si", 0.3333, 0.8333, 0.4522], ["Si", 0.1667, 1.0, 0.4522], ["Si", 0.3333, 0.3333, 0.4522], ["Si", 0.5, 0.6667, 0.4522], ["Si", 0.5, 0.1667, 0.4522], ["Si", 0.6667, 0.5, 0.4522], ["Si", 0.8333, 0.8333, 0.4522], ["Si", 0.6667, 1.0, 0.4522], ["Si", 0.8333, 0.3333, 0.4522], ["Si", 0.0, 0.6667, 0.4522], ["Si", 0.0, 0.1667, 0.4522], ["C", 0.1667, 0.6667, 0.4395], ["C", 0.3333, 0.0, 0.4395], ["C", 0.1667, 0.1667, 0.4395], ["C", 0.3333, 0.5, 0.4395], ["C", 0.5, 0.8333, 0.4395], ["C", 0.5, 0.3333, 0.4395], ["C", 0.6667, 0.6667, 0.4395], ["C", 0.8333, 0.0, 0.4395], ["C", 0.6667, 0.1667, 0.4395], ["C", 0.8333, 0.5, 0.4395], ["C", 0.0, 0.8333, 0.4395], ["C", 0.0, 0.3333, 0.4395], ["Si", 0.1667, 0.6667, 0.4013], ["Si", 0.3333, 0.0, 0.4013], ["Si", 0.1667, 0.1667, 0.4013], ["Si", 0.3333, 0.5, 0.4013], ["Si", 0.5, 0.8333, 0.4013], ["Si", 0.5, 0.3333, 0.4013], ["Si", 0.6667, 0.6667, 0.4013], ["Si", 0.8333, 0.0, 0.4013], ["Si", 0.6667, 0.1667, 0.4013], ["Si", 0.8333, 0.5, 0.4013], ["Si", 0.0, 0.8333, 0.4013], ["Si", 0.0, 0.3333, 0.4013], ["C", 1.0, 0.5, 0.3887], ["C", 0.1667, 0.8333, 0.3887], ["C", 0.0, 0.0, 0.3887], ["C", 0.1667, 0.3333, 0.3887], ["C", 0.3333, 0.6667, 0.3887], ["C", 0.3333, 0.1667, 0.3887], ["C", 0.5, 0.5, 0.3887], ["C", 0.6667, 0.8333, 0.3887], ["C", 0.5, 1.0, 0.3887], ["C", 0.6667, 0.3333, 0.3887], ["C", 0.8333, 0.6667, 0.3887], ["C", 0.8333, 0.1667, 0.3887], ["Si", 1.0, 0.5, 0.3504], ["Si", 0.1667, 0.8333, 0.3504], ["Si", 0.0, 0.0, 0.3504], ["Si", 0.1667, 0.3333, 0.3504], ["Si", 0.3333, 0.6667, 0.3504], ["Si", 0.3333, 0.1667, 0.3504], ["Si", 0.5, 0.5, 0.3504], ["Si", 0.6667, 0.8333, 0.3504], ["Si", 0.5, 1.0, 0.3504], ["Si", 0.6667, 0.3333, 0.3504], ["Si", 0.8333, 0.6667, 0.3504], ["Si", 0.8333, 0.1667, 0.3504], ["C", 0.1667, 0.6667, 0.3377], ["C", 0.3333, 0.0, 0.3377], ["C", 0.1667, 0.1667, 0.3377], ["C", 0.3333, 0.5, 0.3377], ["C", 0.5, 0.8333, 0.3377], ["C", 0.5, 0.3333, 0.3377], ["C", 0.6667, 0.6667, 0.3377], ["C", 0.8333, 0.0, 0.3377], ["C", 0.6667, 0.1667, 0.3377], ["C", 0.8333, 0.5, 0.3377], ["C", 0.0, 0.8333, 0.3377], ["C", 0.0, 0.3333, 0.3377], ["H", 0.1667, 0.6667, 0.316], ["H", 0.3333, 0.0, 0.316], ["H", 0.1667, 0.1667, 0.316], ["H", 0.3333, 0.5, 0.316], ["H", 0.5, 0.8333, 0.316], ["H", 0.5, 0.3333, 0.316], ["H", 0.6667, 0.6667, 0.316], ["H", 0.8333, 0.0, 0.316], ["H", 0.6667, 0.1667, 0.316], ["H", 0.8333, 0.5, 0.316], ["H", 0.0, 0.8333, 0.316], ["H", 0.0, 0.3333, 0.316], ["Si", 0.9948, 0.4952, 0.0011], ["Si", 0.1678, 0.8373, 0.0001], ["Si", 0.0, 0.0037, 0.9994], ["Si", 0.1706, 0.3399, 0.0013], ["Si", 0.3323, 0.663, 0.0005], ["Si", 0.3301, 0.1594, 0.0013], ["Si", 0.4939, 0.5005, 0.9994], ["Si", 0.6651, 0.8306, 0.9993], ["Si", 0.503, 0.0008, 0.0003], ["Si", 0.6701, 0.3338, 0.0009], ["Si", 0.8359, 0.6665, 0.9977], ["Si", 0.8337, 0.1718, 0.9999], ["C", 0.1644, 0.6668, 0.0112], ["C", 0.3357, 0.9978, 0.0135], ["C", 0.1668, 0.1681, 0.0125], ["C", 0.3343, 0.5017, 0.015], ["C", 0.4997, 0.8326, 0.012], ["C", 0.4987, 0.3324, 0.0108], ["C", 0.6662, 0.665, 0.0113], ["C", 0.8318, 0.0012, 0.0111], ["C", 0.6662, 0.1657, 0.0135], ["C", 0.8328, 0.5012, 0.0137], ["C", 0.0007, 0.8372, 0.0119], ["C", 0.0009, 0.3328, 0.0136], ["Si", 0.1658, 0.6665, 0.0505], ["Si", 0.3338, 0.9993, 0.0513], ["Si", 0.1664, 0.1668, 0.0509], ["Si", 0.3338, 0.5005, 0.0517], ["Si", 0.5, 0.8329, 0.0506], ["Si", 0.4999, 0.3335, 0.0504], ["Si", 0.6664, 0.6659, 0.0501], ["Si", 0.8329, 0.0002, 0.0503], ["Si", 0.6667, 0.1662, 0.0512], ["Si", 0.8331, 0.5005, 0.051], ["Si", 0.9998, 0.8339, 0.0503], ["Si", 0.9999, 0.333, 0.0512], ["C", 0.1667, 0.5, 0.0635], ["C", 0.3333, 0.8333, 0.0635], ["C", 0.1667, 1.0, 0.0635], ["C", 0.3333, 0.3333, 0.0635], ["C", 0.5, 0.6667, 0.0635], ["C", 0.5, 0.1667, 0.0635], ["C", 0.6667, 0.5, 0.0635], ["C", 0.8333, 0.8333, 0.0635], ["C", 0.6667, 1.0, 0.0635], ["C", 0.8333, 0.3333, 0.0635], ["C", 0.0, 0.6667, 0.0635], ["C", 0.0, 0.1667, 0.0635], ["Si", 0.1667, 0.5, 0.1018], ["Si", 0.3333, 0.8333, 0.1018], ["Si", 0.1667, 1.0, 0.1018], ["Si", 0.3333, 0.3333, 0.1018], ["Si", 0.5, 0.6667, 0.1018], ["Si", 0.5, 0.1667, 0.1018], ["Si", 0.6667, 0.5, 0.1018], ["Si", 0.8333, 0.8333, 0.1018], ["Si", 0.6667, 1.0, 0.1018], ["Si", 0.8333, 0.3333, 0.1018], ["Si", 0.0, 0.6667, 0.1018], ["Si", 0.0, 0.1667, 0.1018], ["C", 0.1667, 0.6667, 0.1146], ["C", 0.3333, 0.0, 0.1146], ["C", 0.1667, 0.1667, 0.1146], ["C", 0.3333, 0.5, 0.1146], ["C", 0.5, 0.8333, 0.1146], ["C", 0.5, 0.3333, 0.1146], ["C", 0.6667, 0.6667, 0.1146], ["C", 0.8333, 0.0, 0.1146], ["C", 0.6667, 0.1667, 0.1146], ["C", 0.8333, 0.5, 0.1146], ["C", 0.0, 0.8333, 0.1146], ["C", 0.0, 0.3333, 0.1146], ["Si", 0.1667, 0.6667, 0.1527], ["Si", 0.3333, 0.0, 0.1527], ["Si", 0.1667, 0.1667, 0.1527], ["Si", 0.3333, 0.5, 0.1527], ["Si", 0.5, 0.8333, 0.1527], ["Si", 0.5, 0.3333, 0.1527], ["Si", 0.6667, 0.6667, 0.1527], ["Si", 0.8333, 0.0, 0.1527], ["Si", 0.6667, 0.1667, 0.1527], ["Si", 0.8333, 0.5, 0.1527], ["Si", 0.0, 0.8333, 0.1527], ["Si", 0.0, 0.3333, 0.1527], ["C", 1.0, 0.5, 0.1653], ["C", 0.1667, 0.8333, 0.1653], ["C", 0.0, 0.0, 0.1653], ["C", 0.1667, 0.3333, 0.1653], ["C", 0.3333, 0.6667, 0.1653], ["C", 0.3333, 0.1667, 0.1653], ["C", 0.5, 0.5, 0.1653], ["C", 0.6667, 0.8333, 0.1653], ["C", 0.5, 1.0, 0.1653], ["C", 0.6667, 0.3333, 0.1653], ["C", 0.8333, 0.6667, 0.1653], ["C", 0.8333, 0.1667, 0.1653], ["Si", 1.0, 0.5, 0.2036], ["Si", 0.1667, 0.8333, 0.2036], ["Si", 0.0, 0.0, 0.2036], ["Si", 0.1667, 0.3333, 0.2036], ["Si", 0.3333, 0.6667, 0.2036], ["Si", 0.3333, 0.1667, 0.2036], ["Si", 0.5, 0.5, 0.2036], ["Si", 0.6667, 0.8333, 0.2036], ["Si", 0.5, 1.0, 0.2036], ["Si", 0.6667, 0.3333, 0.2036], ["Si", 0.8333, 0.6667, 0.2036], ["Si", 0.8333, 0.1667, 0.2036], ["C", 0.1667, 0.6667, 0.2164], ["C", 0.3333, 0.0, 0.2164], ["C", 0.1667, 0.1667, 0.2164], ["C", 0.3333, 0.5, 0.2164], ["C", 0.5, 0.8333, 0.2164], ["C", 0.5, 0.3333, 0.2164], ["C", 0.6667, 0.6667, 0.2164], ["C", 0.8333, 0.0, 0.2164], ["C", 0.6667, 0.1667, 0.2164], ["C", 0.8333, 0.5, 0.2164], ["C", 0.0, 0.8333, 0.2164], ["C", 0.0, 0.3333, 0.2164], ["H", 0.1667, 0.6667, 0.238], ["H", 0.3333, 0.0, 0.238], ["H", 0.1667, 0.1667, 0.238], ["H", 0.3333, 0.5, 0.238], ["H", 0.5, 0.8333, 0.238], ["H", 0.5, 0.3333, 0.238], ["H", 0.6667, 0.6667, 0.238], ["H", 0.8333, 0.0, 0.238], ["H", 0.6667, 0.1667, 0.238], ["H", 0.8333, 0.5, 0.238], ["H", 0.0, 0.8333, 0.238], ["H", 0.0, 0.3333, 0.238], ["O", 0.1073, 0.3475, 0.9018], ["O", 0.7701, 0.7279, 0.7096], ["O", 0.3336, 0.3575, 0.6217], ["O", 0.343, 0.6941, 0.5863], ["B", 0.9327, 0.8297, 0.5998], ["O", 0.6746, 0.6766, 0.8536], ["O", 0.6374, 0.1574, 0.8566], ["O", 0.5091, 0.0122, 0.6721], ["B", 0.3544, 0.9613, 0.6694], ["O", 0.4712, 0.9606, 0.586], ["O", 0.8797, 0.0198, 0.9259], ["O", 0.0336, 0.6906, 0.6689], ["O", 0.6657, 0.826, 0.9662], ["Ca", 0.3931, 0.2993, 0.9369], ["B", 0.1792, 0.2695, 0.9064], ["Ca", 0.0005, 0.6414, 0.938], ["Ca", 0.8817, 0.7944, 0.6689], ["B", 0.7278, 0.0122, 0.6002], ["B", 0.1431, 0.7126, 0.6862], ["B", 0.2566, 0.994, 0.9527], ["B", 0.8285, 0.4394, 0.5992], ["O", 0.728, 0.2485, 0.799], ["B", 0.0382, 0.3062, 0.6465], ["Ca", 0.5577, 0.8322, 0.6539], ["B", 0.83, 0.1016, 0.6765], ["O", 0.6982, 0.7771, 0.9201], ["O", 0.9651, 0.4953, 0.5874], ["O", 0.8214, 0.3503, 0.9295], ["Ca", 0.6452, 0.5328, 0.8878], ["O", 0.5993, 0.3493, 0.9162], ["Ca", 0.1008, 0.6684, 0.6239], ["Ca", 0.0628, 0.5939, 0.8695], ["O", 0.6972, 0.5748, 0.6526], ["B", 0.3928, 0.8249, 0.5999], ["O", 0.5156, 0.6212, 0.6695], ["B", 0.6683, 0.2843, 0.9258], ["O", 0.1831, 0.8602, 0.9664], ["O", 0.1938, 0.3699, 0.9688], ["O", 0.5065, 0.0056, 0.9668], ["B", 0.8332, 0.3353, 0.959], ["O", 0.4556, 0.4934, 0.9665], ["O", 0.1689, 0.3467, 0.5871], ["B", 0.9905, 0.0879, 0.852], ["O", 0.9877, 0.9665, 0.5864], ["O", 0.3156, 0.125, 0.9683], ["B", 0.7062, 0.7659, 0.8346], ["O", 0.0665, 0.4419, 0.6431], ["O", 0.2394, 0.4344, 0.7502], ["O", 0.0835, 0.8149, 0.8733], ["O", 0.5101, 0.4928, 0.5877], ["O", 0.4872, 0.9343, 0.8041], ["O", 0.5566, 0.3703, 0.6243], ["Ca", 0.2709, 0.1232, 0.809], ["B", 0.7377, 0.3102, 0.8596], ["O", 0.6968, 0.3298, 0.9684], ["B", 0.6064, 0.1233, 0.6883], ["O", 0.1862, 0.2467, 0.7859], ["O", 0.1305, 0.1742, 0.9289], ["O", 0.5266, 0.4113, 0.6851], ["B", 0.1511, 0.7707, 0.8155], ["B", 0.4145, 0.8603, 0.7841], ["O", 0.3981, 0.1383, 0.8488], ["O", 0.1607, 0.8314, 0.5878], ["O", 0.8477, 0.7006, 0.5862], ["O", 0.9668, 0.4657, 0.9682], ["B", 0.468, 0.4044, 0.6098], ["Ca", 0.7085, 0.0543, 0.8208], ["O", 0.1518, 0.5851, 0.9114], ["O", 0.2931, 0.2817, 0.8937], ["B", 0.6122, 0.2484, 0.7935], ["O", 0.5637, 0.7678, 0.7223], ["B", 0.1917, 0.4876, 0.9151], ["O", 0.8706, 0.3679, 0.8677], ["B", 0.2137, 0.3411, 0.7681], ["B", 0.5865, 0.3265, 0.6823], ["O", 0.1359, 0.6582, 0.8269], ["B", 0.6398, 0.8331, 0.9401], ["B", 0.6915, 0.4513, 0.6396], ["O", 0.9676, 0.8371, 0.626], ["O", 0.0904, 0.2371, 0.63], ["Ca", 0.5271, 0.1248, 0.6218], ["O", 0.3434, 0.7871, 0.7642], ["O", 0.6048, 0.1316, 0.9248], ["O", 0.8207, 0.1398, 0.5862], ["O", 0.9334, 0.8797, 0.8973], ["O", 0.7438, 0.1492, 0.6912], ["O", 0.3712, 0.8239, 0.6264], ["O", 0.3161, 0.0302, 0.6518], ["B", 0.9639, 0.7706, 0.888], ["O", 0.0055, 0.0204, 0.9659], ["O", 0.6823, 0.347, 0.6611], ["B", 0.3198, 0.5041, 0.9583], ["O", 0.68, 0.876, 0.5872], ["O", 0.8535, 0.6686, 0.9659], ["O", 0.6387, 0.3603, 0.8555], ["O", 0.1046, 0.088, 0.8462], ["O", 0.3103, 0.4958, 0.9289], ["O", 0.4942, 0.2449, 0.7898], ["Ca", 0.9326, 0.4354, 0.6797], ["B", 0.6664, 0.7474, 0.7159], ["O", 0.6809, 0.0225, 0.6245], ["O", 0.3308, 0.6366, 0.968], ["Ca", 0.3213, 0.6464, 0.7294], ["O", 0.797, 0.9667, 0.6725], ["O", 0.9562, 0.2293, 0.669], ["O", 0.3528, 0.1648, 0.5883], ["O", 0.878, 0.0925, 0.8587], ["O", 0.8346, 0.2022, 0.9669], ["O", 0.564, 0.2159, 0.6995], ["Ca", 0.179, 0.0523, 0.6199], ["B", 0.5733, 0.5383, 0.6693], ["O", 0.1302, 0.606, 0.7027], ["B", 0.835, 0.8834, 0.914], ["B", 0.0072, 0.0766, 0.9416], ["B", 0.2011, 0.325, 0.6122], ["O", 0.7038, 0.339, 0.5861], ["O", 0.1669, 0.8837, 0.8044], ["Ca", 0.2366, 0.0464, 0.8826], ["Ca", 0.8497, 0.197, 0.8989], ["B", 0.536, 0.2082, 0.8527], ["O", 0.7369, 0.8597, 0.8166], ["B", 0.5618, 0.0151, 0.9417], ["O", 0.5758, 0.9052, 0.9298], ["O", 0.2695, 0.0072, 0.9263], ["O", 0.8821, 0.6324, 0.8968], ["O", 0.2781, 0.843, 0.6857], ["O", 0.8237, 0.486, 0.6244]]}, "definitions": "The barrier for holes is the channel's valence edge less the insulator's, and that for electrons is the insulator's conduction edge less the channel's. By our own rule, the glass's valence edge passes over one filled level for every 20 anions, which in oxides usually puts it 0.2 to 0.7 eV under the highest, and with nitrogen can put it further. Its conduction edge passes over up to as many empty levels that are spread over fewer than ten atoms.", "run_times": ["r²SCAN and HSE06 on the channel's crystal (8 atoms): 8 s on 16 vCPUs (Intel Xeon).", "melt, quench and vibrations of the glass with PET-MAD, 6 runs (127 atoms): 3,410 to 4,682 s each on 4 vCPUs (AMD EPYC).", "r²SCAN relaxation of the glass in the DFT code, 6 runs (127 atoms): 253 to 1,077 s each on 16 vCPUs (AMD EPYC, Intel Xeon).", "levels of the glass in the DFT code, once with HSE06 and twice with dielectric-dependent PBE0, 6 runs (127 atoms): 277 to 637 s each on 16 vCPUs (AMD EPYC, Intel Xeon).", "melt and quench of the insulator on the channel with PET-MAD, 10 runs (295 atoms): 788 to 1,996 s each on 16 vCPUs (AMD EPYC, Intel Xeon).", "r²SCAN relaxation of the stack in the DFT code, 10 runs (391 atoms): 202 to 588 s each on 16 vCPUs (AMD EPYC, Intel Xeon)."]}